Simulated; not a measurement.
{"subject": "Diffusion of one Mg adatom at an A step (with a square microfacet) of Ti(0001)", "series": ["Adatoms at an A step (with a square microfacet) of Ti(0001), in which the adatom changes", "Mg adatoms at an A step (with a square microfacet) of metals' close-packed faces, in which the substrate's metal changes"], "substrate": "The cell has Ti₁₀₈ and one adatom, in 8.70 × 20.62 Å at 90°, and is 25.1 Å high. It was cut from the hcp crystal (a = 2.901 Å in PBEsol, and r²SCAN+rVV10's c/a of 1.580), with close-packed rows along x, and its lowest 54 atoms are held. The slab is the vicinal (1 0 -1 8) face, whose straight steps have no kinks and lie only four or five rows apart. In PBEsol the slab's moments of over 0.3 μB are of both signs. The clean slab was relaxed in each semilocal method, also from one random shake, which found nothing lower by over 0.02 eV. No other reconstruction was tried, whatever the real face does.", "method": {"PBEsol": "Plane-wave PAW in the DFT code, with a cutoff of 420 eV (the middle of a smooth one), 4 × 2 k-points shifted off Γ, Gaussian smearing of 0.15 eV extrapolated to zero, and a dipole correction. Spin is collinear, with a free moment. Each site and saddle is converged to 0.03 eV/Å on DFT's own forces, and each saddle's DFT curvature along its path is negative or nearly zero, unless a doubt says otherwise. Forces had an SCF tolerance of 1e-6 eV an atom, which is looser than the default. Each energy had the default, and the program's search for lower electronic states. In a magnetic slab that search keeps the order of the slab's moments.", "r²SCAN+rVV10": "Converged in the same way at its own lattice constant (+0.9%), with a cutoff of 450 eV. PBEsol's points didn't give its barriers, so it had a search of its own, from those paths.", "RPBE": "Converged in the same way at its own lattice constant (+2.3%), with a cutoff of 420 eV. PBEsol's points didn't give its barriers, so it had a search of its own, from those paths.", "search": "The learned potential PET-MAD-S v1.6.0, corrected to this case's 56 PBEsol points, proposed the structures. From 20 unlike places it found 4 sites and traced 4 paths between sites, and 2 exchanges with one surface atom, of which DFT followed the lowest if it came within about 0.6 eV of the hops. Every energy here is DFT's, but which sites a saddle joins, and the stability of each point in other directions, rest on that corrected potential.", "left_out": "The energies have no zero-point or thermal part, and no spin–orbit coupling. The cell is neutral, and the surface has no defects but those named."}, "known_errors": ["Against 5 measured barriers along steps, r²SCAN+rVV10's median error is 35% (0.27 eV), and against 10 measured Ehrlich–Schwoebel barriers it is 0.15 eV (120% of their mean size), with 0.68 eV the worst. PBEsol's are 39% and 136%, and RPBE's 30% and 98%. Always guessing the median measured value would err by 18% and 0.05 eV (44%), so both miss our marks. It was noticed afterwards that one measured descent probably counts from a trap at the step's brink. Counted so, r²SCAN+rVV10's median error falls to 0.10 eV (85%), which still misses. Real steps have kinks, at which descent can be easier. On flat faces, mostly of metals, r²SCAN+rVV10's barriers have a median error of 26% against 87 measurements, which misses our mark of 20%.", "Against 26 measured adsorption energies of metal atoms, nearly all on metals, r²SCAN+rVV10's median error is 26% (0.53 eV; always guessing the measured median gives 15%), and it binds too strongly in 21. That misses our mark of 10%.", "A harder search from other starts, begun on another potential, was made for 7 random cases of this sort (1 slower one had not ended, and may do worse). It changed none of 27 barriers by over 0.03 eV, and 1 more had a value in only one of the searches. Rearranged structures are only met by chance, and it met one over 0.1 eV below the usual search's lowest in none of those cases.", "In 4 random cases at steps, one more layer with a finer k-mesh and more vacuum changed barriers by a mean of 0.02 eV (4% of their mean size) and at most 0.05 eV, and adsorption energies by a mean of 0.01 eV (1% or less of their mean size) and at most 0.01 eV. It changed one case's Ehrlich–Schwoebel barriers by more, from +0.09 to -0.06 eV by a hop, and from -0.07 to -0.16 by exchange. Wider terraces weren't tried. "], "meanings": "An adsorption energy is from the clean slab and the free atom, and is negative where the atom binds. The terrace's hop runs along the step, between the first and second rows behind the edge's own. A barrier for descending counts from the lowest site at the brink, or from the terrace's if the brink has none. An Ehrlich–Schwoebel barrier is the descent's saddle less that of the terrace's hop. In an exchange the adatom takes the place of an atom of the edge, and pushes it out to the step's foot. Exchange on the terrace and along the foot isn't covered, though on some (100) faces it is the terrace's easier move.", "energies_eV": {"barrier for hopping on the terrace": {"PBEsol": 0.032, "r²SCAN+rVV10": 0.263}, "barrier for hopping along the step's foot": {"PBEsol": 0.158, "r²SCAN+rVV10": 0.173, "RPBE": 0.139}, "barrier for descending by a hop": {"PBEsol": 0.801, "r²SCAN+rVV10": 0.937, "RPBE": 0.708}, "Ehrlich–Schwoebel barrier, by a hop": {"PBEsol": 0.77, "r²SCAN+rVV10": 0.674}, "barrier for descending by exchange": {"PBEsol": 0.964, "r²SCAN+rVV10": 0.945, "RPBE": 0.88}, "Ehrlich–Schwoebel barrier, by exchange": {"PBEsol": 0.932, "r²SCAN+rVV10": 0.682}, "energy at the step's foot, from the terrace": {"PBEsol": -0.267, "r²SCAN+rVV10": -0.218}, "adsorption energy at the step's foot": {"PBEsol": -2.372, "r²SCAN+rVV10": -2.4, "RPBE": -1.86}}, "not_found": ["RPBE has no barrier for hopping on the terrace, as its search found no stable site or no path for that."], "agreement_between_methods": ["The barrier for hopping along the step's foot spans 0.034 eV among these 3 methods, or 22% of their mean size.", "The adsorption energy at the step's foot spans 0.540 eV among these 3 methods, or 24% of their mean size.", "Of descent by a hop and descent by exchange, descent by a hop is lower in PBEsol and RPBE, while the two lie within 0.02 eV in r²SCAN+rVV10.", "They agree on the sign of each energy that more than one of them gives."], "rates_per_second": {"about": "At 25, 100, 250 and 400 °C, for crossing one copy of that saddle from the site that its barrier counts from, by transition-state theory with no tunnelling or recrossing. Every method takes PBEsol's prefactors, which treat the adatom alone, on a held slab, as a quantum harmonic oscillator. The prefactors haven't been checked against measurements, and an error of 0.1 eV in a barrier changes a rate 49-fold at 25 °C and 5.6-fold at 400 °C.", "hopping on the terrace": {"prefactor": "3.4e12, 3.4e12, 3.4e12, 3.4e12 (from vibrations of 2.2, 2.3 and 6.8 THz at the site, and 1.4 and 7.3 THz across the saddle)", "note": "The barrier is under 3 kT from 25 °C in PBEsol. The motion is then no longer by separate hops, and the rate is only a scale.", "PBEsol": "9.6e11, 1.2e12, 1.6e12, 1.9e12", "r²SCAN+rVV10": "1.2e8, 9.4e8, 9.8e9, 3.6e10", "fastest_over_slowest": "8.0e3, 1.3e3, 1.7e2, 54"}, "hopping along the step's foot": {"prefactor": "3.1e12, 3.1e12, 3.0e12, 3.0e12 (from vibrations of 2.7, 4.0 and 6.5 THz at the site, and 3.5 and 6.7 THz across the saddle)", "note": "The barrier is under 3 kT from 400 °C in PBEsol, r²SCAN+rVV10 and RPBE. The motion is then no longer by separate hops, and the rate is only a scale.", "PBEsol": "6.5e9, 2.2e10, 9.1e10, 2.0e11", "r²SCAN+rVV10": "3.6e9, 1.4e10, 6.6e10, 1.5e11", "RPBE": "1.4e10, 4.0e10, 1.4e11, 2.8e11", "fastest_over_slowest": "3.8, 2.9, 2.1, 1.8"}, "descending by a hop": {"prefactor": "3.5e12, 3.5e12, 3.5e12, 3.5e12 (from vibrations of 2.2, 2.3 and 6.8 THz at the site, and 1.5 and 6.3 THz across the saddle)", "PBEsol": "1.0e-1, 5.3e1, 6.7e4, 3.5e6", "r²SCAN+rVV10": "5.1e-4, 7.8e-1, 3.3e3, 3.4e5", "RPBE": "3.8e0, 9.6e2, 5.3e5, 1.7e7", "fastest_over_slowest": "7.4e3, 1.2e3, 1.6e2, 52"}, "descending by exchange": {"prefactor": "3.4e12, 3.4e12, 3.4e12, 3.4e12 (assumed to be that for hopping on the terrace, so these rates may be tenfold off or more)", "PBEsol": "1.7e-4, 3.2e-1, 1.7e3, 2.0e5", "r²SCAN+rVV10": "3.6e-4, 5.8e-1, 2.6e3, 2.8e5", "RPBE": "4.5e-3, 4.4e0, 1.1e4, 8.6e5", "fastest_over_slowest": "26, 14, 6.4, 4.3"}}, "sites_and_saddles_in_PBEsol": {"terrace site": {"nearest_neighbours_A": "1 Ti at 2.76, 1 Ti at 2.96, 1 Ti at 2.97", "distance_beyond_the_edge's_row_A": -3.59, "height_over_the_edge's_row_A": 2.34, "most_displaced_atom_of_the_slab": "Ti, by 0.16 Å", "adatom's_Hirshfeld_moment_muB_along_the_top_layer's": 0.0, "change_in_the_work_function_eV": -0.24, "atoms_around_the_adatom_A": "Mg 0.00 0.00 0.00; Ti 0.00 -0.85 -2.63; Ti -1.44 1.66 -1.98; Ti 1.45 1.66 -1.98; Ti -2.86 -0.90 -2.38; Ti 2.87 -0.90 -2.39; Ti 0.01 3.92 -1.44"}, "saddle on the terrace": {"energy_over_the_terrace_site_eV": 0.032, "nearest_neighbours_A": "1 Ti at 2.59", "distance_beyond_the_edge's_row_A": -2.75, "height_over_the_edge's_row_A": 2.3, "most_displaced_atom_of_the_slab": "Ti, by 0.31 Å", "adatom's_Hirshfeld_moment_muB_along_the_top_layer's": 0.0, "change_in_the_work_function_eV": -0.25, "adatom's_rough_share_of_the_motion_along_the_path": 0.93, "atoms_around_the_adatom_A": "Mg 0.00 0.00 0.00; Ti -0.46 0.91 -2.38; Ti 0.98 -1.64 -2.58; Ti 2.38 0.79 -2.04; Ti -1.87 -1.67 -2.54; Ti 0.97 3.08 -1.55; Ti -3.30 0.79 -2.00; Ti -1.87 3.11 -1.56"}, "saddle of the descent by a hop": {"energy_over_the_terrace_site_eV": 0.801, "nearest_neighbours_A": "1 Ti at 2.64", "distance_beyond_the_edge's_row_A": 1.12, "height_over_the_edge's_row_A": 1.92, "most_displaced_atom_of_the_slab": "Ti, by 0.43 Å", "adatom's_Hirshfeld_moment_muB_along_the_top_layer's": 0.0, "change_in_the_work_function_eV": -0.26, "adatom's_rough_share_of_the_motion_along_the_path": 0.97, "atoms_around_the_adatom_A": "Mg 0.00 0.00 0.00; Ti -0.01 -0.87 -2.50; Ti 2.81 -0.58 -2.02; Ti -2.82 -0.58 -2.03; Ti 0.00 1.60 -3.74; Ti 1.57 -2.96 -2.49; Ti -1.59 -2.96 -2.48"}, "saddle of the descent by exchange": {"energy_over_the_terrace_site_eV": 0.964, "nearest_neighbours_A": "1 Ti at 2.85, 1 Ti at 2.86, 1 Ti at 2.89, 1 Ti at 3.11, 1 Ti at 3.19", "distance_beyond_the_edge's_row_A": -0.39, "height_over_the_edge's_row_A": 1.16, "most_displaced_atom_of_the_slab": "Ti, by 2.15 Å, with its neighbours 1 Ti at 2.38, 1 Ti at 2.68, 1 Ti at 2.82 Å", "adatom's_Hirshfeld_moment_muB_along_the_top_layer's": 0.04, "change_in_the_work_function_eV": -0.03, "adatom's_rough_share_of_the_motion_along_the_path": 0.46, "atoms_around_the_adatom_A": "Mg 0.00 0.00 0.00; Ti -1.44 -1.85 -1.61; Ti -0.91 2.56 -0.89; Ti 1.56 -1.84 -1.60; Ti 2.90 0.56 -0.98; Ti -2.97 0.64 -0.97; Ti -1.38 0.45 -3.09; Ti 1.40 0.40 -3.13"}, "site at the step's foot": {"energy_over_the_terrace_site_eV": -0.267, "nearest_neighbours_A": "1 Ti at 2.87, 2 Ti at 2.93, 2 Ti at 3.25", "distance_beyond_the_edge's_row_A": 2.92, "height_over_the_edge's_row_A": 0.17, "most_displaced_atom_of_the_slab": "Ti, by 0.20 Å", "adatom's_Hirshfeld_moment_muB_along_the_top_layer's": 0.0, "change_in_the_work_function_eV": -0.09, "atoms_around_the_adatom_A": "Mg 0.00 0.00 0.00; Ti 0.00 1.95 -2.11; Ti 1.44 -0.62 -2.47; Ti -1.44 -0.62 -2.47; Ti -1.42 -2.81 -0.83; Ti 1.42 -2.81 -0.83; Ti -2.84 1.86 -1.88; Ti 2.84 1.86 -1.88"}, "saddle along the step's foot": {"energy_over_the_terrace_site_eV": -0.109, "nearest_neighbours_A": "1 Ti at 2.74, 2 Ti at 3.07, 1 Ti at 3.16", "distance_beyond_the_edge's_row_A": 3.05, "height_over_the_edge's_row_A": 0.23, "most_displaced_atom_of_the_slab": "Ti, by 0.15 Å", "adatom's_Hirshfeld_moment_muB_along_the_top_layer's": 0.03, "change_in_the_work_function_eV": -0.11, "adatom's_rough_share_of_the_motion_along_the_path": 0.92, "atoms_around_the_adatom_A": "Mg 0.00 0.00 0.00; Ti 0.00 -0.73 -2.64; Ti -1.41 1.77 -2.08; Ti 1.42 1.77 -2.08; Ti 0.00 -2.99 -1.03; Ti -2.85 -0.75 -2.55; Ti 2.86 -0.75 -2.55; Ti -2.85 -2.91 -0.83; Ti 2.85 -2.91 -0.83"}}, "clean_surface": {"work_function_eV": {"PBEsol": 4.03, "r²SCAN+rVV10": 3.87, "RPBE": 3.72}, "largest_Hirshfeld_moment_of_an_atom_muB": {"PBEsol": 0.54, "r²SCAN+rVV10": 1.8, "RPBE": 1.23}}, "free_atom": {"moment_muB": {"PBEsol": 0.0, "r²SCAN+rVV10": 0.0, "RPBE": 0.0}}, "run_times": ["r²SCAN+rVV10 relaxation of a bulk metal in the DFT code (2 atoms): 12 s on 8 vCPUs (AMD EPYC).", "r²SCAN+rVV10 relaxation of a clean slab (108 atoms): 258 s on one H100.", "PBEsol relaxation of a bulk metal in the DFT code (2 atoms): 9 s on 8 vCPUs (AMD EPYC).", "PBEsol relaxation of a clean slab (108 atoms): 36 s on one H100.", "PBEsol relaxation of a clean slab (108 atoms): 3,318 s on 16 vCPUs (Intel Xeon 6975P-C).", "search for sites and paths on the learned potential PET-MAD-S v1.6.0 (109 atoms): 402 s on 8 vCPUs (Intel Xeon).", "PBEsol single points that steer the search in the DFT code, 14 runs (109 atoms): 27 to 74 s each on one H100.", "search for sites and paths on the learned potential PET-MAD-S v1.6.0, corrected to the DFT points so far, 13 runs (109 atoms): 223 to 1,424 s each on 8 vCPUs (AMD EPYC, Intel Xeon).", "PBEsol points that settle a minimum, and its search for lower states, in the DFT code, 3 runs (109 atoms): 84 to 141 s each on one H100.", "PBEsol points that settle a saddle, and its search for lower states, in the DFT code, 6 runs (109 atoms): 97 to 173 s each on one H100.", "PBEsol single point of a clean slab, with the search for lower states, in the DFT code (108 atoms): 70 s on one H100.", "PBEsol states of a free atom in the DFT code (1 atoms): 6 s on 8 vCPUs (AMD EPYC).", "PBEsol single points for the adatom's vibrations in the DFT code, 5 runs (109 atoms): 56 to 108 s each on one H100.", "r²SCAN+rVV10 single point of a clean slab, with the search for lower states, in the DFT code (108 atoms): 91 s on one H100.", "r²SCAN+rVV10 states of a free atom in the DFT code (1 atoms): 36 s on 8 vCPUs (AMD EPYC).", "r²SCAN+rVV10 points that settle a minimum, and its search for lower states, in the DFT code, 4 runs (109 atoms): 88 to 158 s each on one H100.", "r²SCAN+rVV10 points that settle a saddle, and its search for lower states, in the DFT code, 11 runs (109 atoms): 79 to 165 s each on one H100.", "r²SCAN+rVV10 single points that steer the search in the DFT code, 17 runs (109 atoms): 19 to 58 s each on one H100.", "RPBE relaxation of a bulk metal in the DFT code (2 atoms): 9 s on 8 vCPUs (AMD EPYC).", "RPBE relaxation of a clean slab, 2 runs (108 atoms): 24 to 63 s each on one H100.", "RPBE single point of a clean slab, with the search for lower states, in the DFT code (108 atoms): 40 s on one H100.", "RPBE states of a free atom in the DFT code (1 atoms): 7 s on 8 vCPUs (AMD EPYC).", "RPBE points that settle a minimum, and its search for lower states, in the DFT code, 3 runs (109 atoms): 61 to 80 s each on one H100.", "RPBE points that settle a saddle, and its search for lower states, in the DFT code, 5 runs (109 atoms): 63 to 177 s each on one H100.", "RPBE single points that steer the search in the DFT code, 4 runs (109 atoms): 21 to 32 s each on one H100."]}